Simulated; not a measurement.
{"formula": "Cs3InP2", "space_group": "P-1", "property": "effective masses", "method": {"name": "r²SCAN+rVV10 without spin–orbit coupling or phonons, as the bare bands' conductivity masses, averaged over each edge's carriers at 300 K", "program": "The DFT code and BoltzTraP2 26.3.1", "known_error": "In our tests against HSE06 with spin–orbit coupling, r²SCAN's mean masses were 8% off for the electrons of 12 semiconductors and 13% off for the holes of nine, which were mostly too light."}, "notes": ["A carrier's mass is the harmonic mean over directions.", "The distance to the next band is the least at one k-point, among the states within 0.1 eV of the edge.", "A density-of-states mass gives the effective density of states at 300 K, and can lie under the conductivity mass where a band isn't parabolic.", "Values are capped at 50 mₑ. A heavier mass is only rough, and the interpolation's noise can make it far too light.", "Coordinates of k are in the reciprocal axes of the conventional cell."], "caution": "The crystal's structure or ground state is in some doubt; see the notes after the results.", "structure": {"cell": {"a": 9.591, "b": 12.799, "c": 15.792, "alpha": 81.33, "beta": 81.81, "gamma": 70.79}, "sites": [["Cs", "2i", 0.0179, 0.1354, 0.4597], ["Cs", "2i", 0.0368, 0.1495, 0.9099], ["Cs", "2i", 0.0816, 0.5172, 0.1914], ["Cs", "2i", 0.1, 0.168, 0.1848], ["Cs", "2i", 0.2404, 0.2758, 0.6441], ["Cs", "2i", 0.2532, 0.8331, 0.265], ["Cs", "2i", 0.2674, 0.8165, 0.885], ["Cs", "2i", 0.2892, 0.5449, 0.7551], ["Cs", "2i", 0.3531, 0.2649, 0.3257], ["Cs", "2i", 0.3878, 0.6662, 0.5178], ["Cs", "2i", 0.4256, 0.5996, 0.0852], ["Cs", "2i", 0.4584, 0.0156, 0.7985], ["In", "2i", 0.1385, 0.5257, 0.4375], ["In", "2i", 0.1679, 0.3958, 0.9874], ["In", "2i", 0.3621, 0.9891, 0.5734], ["In", "2i", 0.4199, 0.1459, 0.9906], ["P", "2i", 0.037, 0.5797, 0.588], ["P", "2i", 0.103, 0.613, 0.9618], ["P", "2i", 0.1523, 0.9892, 0.6806], ["P", "2i", 0.3061, 0.2837, 0.8573], ["P", "2i", 0.3041, 0.9788, 0.0396], ["P", "2i", 0.3499, 0.5448, 0.3398], ["P", "2i", 0.3643, 0.2956, 0.0994], ["P", "2i", 0.4053, 0.9521, 0.417]], "relaxed_in": "r²SCAN+rVV10", "starting_structure": "a calculated one from the Materials Project"}, "values": {"electron_mass_mₑ": 0.36, "electron_masses_by_direction_mₑ": {"at 25° from [10−1]": 0.33, "at 17° from [111]": 0.34, "at 23° from the normal to the ac plane": 0.41}, "electron_density_of_states_mass_mₑ": 0.32, "effective_density_of_conduction_states_at_300_K_per_cm3": 4.5e+18, "conduction_bottom_at": "Γ", "distance_to_the_next_conduction_band_eV": 0.17, "hole_mass_mₑ": 2.5, "hole_masses_by_direction_mₑ": {"at 10° from a": 0.96, "at 13° from the normal to the ac plane": 7.8, "normal to the ab plane": "over 50"}, "hole_density_of_states_mass_mₑ": 3.5, "effective_density_of_valence_states_at_300_K_per_cm3": 1.6e+20, "valence_top_at": "zone-boundary point k = (0, 0, 0.5)", "distance_to_the_next_valence_band_eV": 0.02}, "ground_state": {"method": "r²SCAN+rVV10", "program": "dft", "energy_above_hull_meV_per_atom": 0, "magnetic_order": "none"}, "notes_on_the_results": {"notes": ["The valence band comes within 0.02 eV of its top at Γ too.", "Holes, whose edge lies at the zone-boundary point k = (0, 0, 0.5): 0.96 mₑ at 10° from a, 7.81 at 13° from the normal to the ac plane and 99 normal to the ab plane, with a harmonic mean of 2.53. Their band comes within 0.02 eV of that edge at Γ, where the gap counts as direct. Their density-of-states mass, with all bands and valleys, is 3.46 mₑ. At the edge's own wavevector, the next band lies 0.17 eV lower. Among the states within 0.1 eV of the edge, that vertical distance falls to about 0.02 eV.", "The remaining notes are on the crystal's structure and ground state.", "At its size, the gap in r²SCAN+rVV10 is typically 20 to 40% too narrow, by our tests, and can be under half the real one."]}, "run_times": {"this_property": ["r²SCAN+rVV10 single point with band energies, 6 runs (48 atoms, 8 k-points): from 50 s (bands at 21 k-points) to 13 min (bands at 320 k-points) on 16 vCPUs, summing to 29 min.", "BoltzTraP2, band interpolation and Boltzmann transport (48 atoms, 14 bands, 503 irreducible k-points): 14 s on 4 vCPUs (AMD EPYC).", "Together these used 7.8 vCPU-hours."]}}